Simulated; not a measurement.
{"formula": "CsKPo2", "space_group": "P-6m2", "property": "spin–orbit splittings at the band edges", "method": {"name": "r²SCAN with spin–orbit coupling", "program": "dft", "known_error": "In our tests on 11 semiconductors with no atom heavier than tellurium, r²SCAN's split-off energies were typically 5% under the measured ones (in Carrier and Wei, arXiv:cond-mat/0403409), while its gaps are usually too narrow, and its spin splittings have had only one test against measurement (Sakano et al., arXiv:1205.3005)."}, "notes": ["The bands, and so the gap, were made self-consistent with spin–orbit coupling, with no atom moved.", "The remaining notes are on the crystal's structure and ground state.", "Nearly all the compounds of Po from which the hull is built are copies of like elements' compounds, so a missing competing phase is likelier than usual.", "Without spin–orbit coupling, the gap in r²SCAN+rVV10 of a compound of Pb, Bi or Po can be far wider than the real one, as it is in PbTe and Bi₂Te₃.", "With spin–orbit coupling a gap in r²SCAN+rVV10 is usually too narrow, so it needn't be nearer the real one than the gap without."], "values": {"r²SCAN_gap_without_the_coupling_eV": 0.22, "r²SCAN_gap_with_the_coupling_eV": 0.0}, "structure": {"cell": {"a": 5.849, "c": 6.874}, "sites": [["Cs", "1a", 0, 0, 0], ["K", "1d", "1/3", "2/3", 0.5], ["Po", "2i", "2/3", "1/3", 0.2831]], "relaxed_in": "r²SCAN+rVV10", "starting_structure": "a guess, made by putting other elements into another crystal's structure, with its cell estimated from like compounds, by learned potentials and a fit to DFT's volumes"}, "ground_state": {"method": "r²SCAN+rVV10", "program": "dft", "energy_above_hull_meV_per_atom": 63, "magnetic_order": "none"}, "notes_on_the_results": {"notes": ["With the coupling any gap is under 0.05 eV in this functional, so there are no band edges to tell of.", "HSE06 with the coupling keeps a gap, of 0.09 eV.", "The remaining notes are on the crystal's structure and ground state.", "Spin–orbit coupling takes the ground state's density of states at the Fermi level from 0.00 to 0.25 per eV per atom."]}, "run_times": {"this_property": ["r²SCAN single point, 2 runs (4 atoms): 4 s (4×4×4 k-mesh) and 8 s (294 k-points) on 4 vCPUs (Intel Xeon).", "r²SCAN single point with band energies, 2 runs (4 atoms, 135 k-points): 12 s (bands at 6 k-points) and 15 s (bands at 72 k-points) on 4 vCPUs (Intel Xeon).", "r²SCAN+SOC single point with band energies (4 atoms, 100 k-points, with a search for the band edges over many further k-points): 49 s on 16 vCPUs (Intel Xeon).", "Together these used 16 vCPU-minutes."]}}